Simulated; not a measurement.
{"formula": "Cs2ScInBr6", "space_group": "R-3", "property": "band gap under pressure", "method": {"name": "r²SCAN+rVV10, from cells of slightly less and more volume with the shape and atoms relaxed, at 0 K", "program": "dft", "known_error": "In our tests of r²SCAN on nine mostly stiff crystals without moments, the gap's dE/d ln V was on average 1.0 eV from the measured one and its dE/dP 7 meV per GPa, though a soft crystal's error per GPa can be many times that."}, "notes": ["The remaining notes are on the crystal's structure and ground state.", "The gap of a halide in r²SCAN+rVV10 is typically 25 to 35% too narrow, by our tests."], "values": {"gap_slope_with_pressure_meV_per_GPa": -205, "gap_slope_with_log_volume_eV": 3.63, "least_direct_gap_slope_with_log_volume_eV": 3.52, "hydrostatic_bulk_modulus_GPa": 17.7}, "structure": {"cell": {"a": 8.244, "c": 18.753}, "sites": [["Cs", "6c", 0, 0, 0.2525], ["Sc", "3a", 0, 0, 0], ["In", "3b", 0, 0, 0.5], ["Br", "18f", 0.0364, 0.4617, 0.7476]], "relaxed_in": "r²SCAN+rVV10", "starting_structure": "a calculated one from the Open Quantum Materials Database"}, "ground_state": {"method": "r²SCAN+rVV10", "program": "dft", "energy_above_hull_meV_per_atom": 34, "band_gap_eV": 2.37, "magnetic_order": "none"}, "notes_on_the_results": {"notes": ["With 2% less and more volume (steps of 0.02 in ln V), and the shape and atoms relaxed, the pressure changes by +0.36 and −0.34 GPa, which is a bulk modulus of 17.7 GPa. Each 1% of volume changes a by 0.12% and c by 0.76%.", "The r²SCAN+rVV10 gap changes by −69 meV when squeezed and by +77 meV when stretched, so dE/d ln V is 3.63 eV and dE/dP is −205.5 meV per GPa.", "The least direct gap changes by −67 meV when squeezed and by +74 meV when stretched, so its dE/d ln V is 3.52 eV and its dE/dP is −199.2 meV per GPa."]}, "run_times": {"this_property": ["r²SCAN+rVV10 relaxation in a fixed cell, 7 runs (10 atoms, 5×5×5 k-mesh): from 3 s (1 step) to 8 s (4 steps) on 16 vCPUs (AMD EPYC), summing to 38 s.", "r²SCAN+rVV10 single point with band energies, 3 runs (10 atoms, 3×3×3 k-mesh, bands at 16 k-points): 5 s each on 4 vCPUs (AMD EPYC), summing to 15 s.", "Together these used 11 vCPU-minutes."]}}